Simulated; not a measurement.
{"formula": "Ni6RhPd", "space_group": "P4/mmm", "property": "optical response and colour of a metal", "method": {"name": "r²SCAN", "program": "dft", "known_error": "In our tests on 21 metals, its reflectance near 633 nm missed the measured one by 4 percentage points in the median, but by 19 to 28 in copper, TiN and AuAl₂, and in an earlier test by 38 in VN."}, "notes": ["The spectrum is that of independent particles, without local fields or spin–orbit coupling. The free electrons' damping isn't calculated, but taken as 0.1 eV. The transitions between bands are smeared by 0.1 eV, and their lifetimes, which would smooth peaks and dips, are left out.", "A reflectance is a flat surface's at normal incidence, and the colour is that of its mirror reflection in daylight. They and ε are means over polarisations. The film is free-standing and has that mean ε, and the sunlight is AM1.5G. The sphere is far smaller than the wavelength, and a value for a range is a mean over photon energy.", "These are the figures of the magnetic order that is given, and can change much with that order. The plasma energy and colour can be far off if the moments are false.", "The lowest plasmon is taken as the first energy at which ε₁ rises through zero with an ε₂ under 2, or under 5 if that zero is sharp.", "The remaining notes are on the crystal's structure and ground state.", "r²SCAN can give a metal moments that are too large, or that the real one lacks, and can choose the wrong order."], "caution": "The crystal's structure or ground state is in some doubt; see the notes after the results.", "structure": {"cell": {"a": 3.599, "c": 7.198}, "sites": [["Ni", "1a", 0, 0, 0], ["Ni", "1b", 0, 0, 0.5], ["Ni", "4i", 0, 0.5, 0.2465], ["Rh", "1c", 0.5, 0.5, 0], ["Pd", "1d", 0.5, 0.5, 0.5]], "relaxed_in": "r²SCAN", "starting_structure": "a calculated one from the Alexandria database"}, "values": {"unscreened_plasma_energy_of_free_electrons_eV": 6.26, "least_unscreened_plasma_energy_over_polarisations_eV": 6.03, "polarisation_of_plasmon_and_onset": "none, as they are those of the mean ε", "lowest_plasmon_eV": null, "interband_onset_eV": null, "reflectance_percent": {"450 nm": 68, "550 nm": 72, "633 nm": 71, "650 nm": 71}, "permittivity_at_633_nm": {"ε1": -16, "ε2": 26}, "interband_ε2": {"0.5 eV": 88, "0.75 eV": 41, "1 eV": 39, "1.25 eV": 37, "1.5 eV": 32, "2 eV": 25, "3 eV": 11, "5 eV": 4.8}, "plasmonic_quality_−ε1/ε2_at_633_nm": 0.63, "colour_CIELAB": {"L*": 88, "a*": -2, "b*": 2, "C*": 3}, "sunlight_absorbed_by_an_opaque_piece_percent": 26, "daylight_through_a_10_nm_film_percent": 17, "width_of_hyperbolic_range_eV": 0.0, "absorption_of_a_small_sphere_in_water_um2_per_um3": {"400 to 700 nm": 13, "700 to 1350 nm": 3.2}, "mean_interband_ε2_from_800_to_2500_nm": 42}, "ground_state": {"method": "r²SCAN", "program": "dft", "energy_above_hull_meV_per_atom": 22, "magnetic_order": "ferromagnetic"}, "notes_on_the_results": {"notes": ["The free electrons' plasma energy is 6.26 eV (6.4 across c and 6.0 along c). The mean ε₁ first rises through zero at 8.18 eV, but with an ε₂ of 2.4 that is too damped to count as a plasmon. With such a loss a zero counts only if its width is under a fifth of its energy, and this one's width is 4.34 eV. The mean ε has no plasmon up to 24 eV.", "The mean ε₂ of the transitions between bands is already over 1 at 0.3 eV, the lowest energy that is looked at, so no onset is given.", "The absorption of a small sphere of it in water has no strong, clear peak between 0.5 and 5 eV, but rises to 107 μm² per μm³ by 5 eV. The sphere's plasmon needs ε₁ near −3.5 and a small ε₂.", "The remaining notes are on the crystal's structure and ground state.", "The ground state leaves out spin–orbit coupling, which is strong on Rh, and can change or remove the moments, and with them the order and any gap."]}, "run_times": {"this_property": ["r²SCAN single point with independent-particle optics (8 atoms, 968 k-points, 484-point k-mesh for the optics, 147 bands, k·p interpolation between the k-points, spin-polarised): 3.6 min on 4 vCPUs (AMD EPYC)."]}}